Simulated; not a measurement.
{"formula": "Ca6MgAu2", "space_group": "Immm", "property": "Mössbauer parameters", "of": {"nucleus": "197Au"}, "method": {"name": "r²SCAN", "program": "dft", "known_error": "Those of linear gold(I) were 11 to 38% too small, and those of square-planar gold(III) up to 1.9 mm/s off, most of all where the measured one is near zero."}, "notes": ["Spin–orbit coupling is left out, which can move the gradients at and beside Au. In our tests it moved some heavy elements' by next to nothing, and Bi's in Bi₂Se₃ by over half.", "The line was fitted to shifts from −1.47 to +2.45 mm/s, so one outside that range may be further off."], "caution": "Some of these results are doubtful; see the notes after them.", "values": {"sites": {"Au1": {"isomer_shift_mm_per_s": null, "quadrupole_splitting_mm_per_s": 1.25, "Vzz_1e21_V_per_m2": 11.0, "asymmetry": 0.65, "Vzz_axis": "along c"}, "Au2": {"isomer_shift_mm_per_s": null, "quadrupole_splitting_mm_per_s": 0.89, "Vzz_1e21_V_per_m2": 8.31, "asymmetry": 0.29, "Vzz_axis": "along a"}}}, "structure": {"cell": {"a": 9.874, "b": 10.077, "c": 11.489}, "sites": [["Ca", "8l", 0, 0.1975, 0.2457], ["Ca", "8m", 0.3184, 0, 0.3429], ["Ca", "8n", 0.2963, 0.1794, 0], ["Mg", "2a", 0, 0, 0], ["Mg", "2c", 0.5, 0.5, 0], ["Au", "4g", 0, 0.2954, 0], ["Au", "4j", 0.5, 0, 0.1348]], "relaxed_in": "r²SCAN", "starting_structure": "a calculated one from the Alexandria database"}, "ground_state": {"method": "r²SCAN", "program": "dft", "energy_above_hull_meV_per_atom": 22, "magnetic_order": "none"}, "notes_on_the_results": {"notes": ["The parameters are for atoms at rest. Velocities are for the γ ray of 77.3 keV. The splitting has the sign of eQVzz, for the ground level's tabulated quadrupole moment Q of +547 mb (Stone, IAEA, INDC(NDS)-0833, 2021). A site's number counts its element's sites in the structure's order.", "At Au1 the isomer shift comes out as +6.72 mm/s.", "At Au2 the isomer shift comes out as +6.76 mm/s.", "At Au2, a coarser mesh of k-points changes the quadrupole splitting by 0.06 mm/s.", "By Löwdin's projections in the DFT code, Au1's d orbitals hold 9.70 electrons, and dxy + dx²−y² − (dxz + dyz)/2 − dz² is +0.02, with z along the axis of Vzz; Au2's d orbitals hold 9.69 electrons, and dxy + dx²−y² − (dxz + dyz)/2 − dz² is −0.01, with z along the axis of Vzz. These counts move charge from anions to cations, so they compare only between sites with like neighbours, and to about 0.03 electron. A positive imbalance makes Vzz more positive, but uneven p orbitals, which aren't counted, often outweigh it.", "The isomer shift is against a source in Pt, from the density at the nucleus by a straight line that is fitted to the measured shifts of 12 sites. It misses those by nearly a fifth of their range, so the shift isn't given as a value."]}, "run_times": {"this_property": ["r²SCAN single point with electric field gradients (18 atoms, 7×7×7 k-mesh): 4.0 min on 4 vCPUs (Intel Xeon).", "r²SCAN single point with electric field gradients on a coarser k-mesh as a check (18 atoms, 192 k-points): 3.0 min on 4 vCPUs (Intel Xeon).", "r²SCAN single point (18 atoms, 192 k-points): 33 s on 16 vCPUs (Intel Xeon).", "Together these used 37 vCPU-minutes."]}}